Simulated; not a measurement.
{"formula": "(VO)2P2O7", "space_group": "Pbcn", "property": "Bader charges", "method": {"name": "r²SCAN+U (U = 1 eV on V), with Bader's analysis of the density", "program": "our DFT code", "known_error": "In our tests on over 100 crystals, our DFT code's and VASP's mean charges of an element differed by 0.01 e in the median, and by about 0.3 e at most, in perchlorates, where our DFT code's match a calculation with all the electrons."}, "notes": ["Sites are numbered by element in the order of the structure's list, and are given only where an element's atoms differ by 0.05 e or more.", "A Bader charge is not an oxidation state: in a salt it's usually smaller, and in an alloy it also counts how the atoms share the space.", "Our own script averages the atoms' charges, and gives any maximum of the density on a bond between two like atoms of a non-metal or metalloid to those atoms.", "The remaining notes are on the crystal's structure and ground state.", "The measured crystal that matches it was made under high pressure, and may be only metastable at normal pressure.", "r²SCAN+U can choose the wrong magnetic order, or give one to a crystal that really has none.", "A U can give moments to a compound with one d electron that really has none, as it does the metal SrVO₃, and VO₂, whose ions really pair."], "values": {"mean_charges_e": {"V": 2.22, "P": 3.91, "O": -1.36}, "charges_of_unlike_sites_e": {"O1": -1.62, "O2": -1.48, "O3": -1.48, "O4": -1.47, "O5": -0.89}, "mean_basin_volumes_Å3": {"V": 7.3, "P": 2.8, "O": 14.3}}, "structure": {"cell": {"a": 8.396, "b": 9.525, "c": 7.448}, "sites": [["V", "8d", 0.1905, 0.0036, 0.0352], ["P", "8d", -0.0023, 0.2993, 0.543], ["O", "4c", 0, 0.6625, 0.25], ["O", "8d", 0.0001, 0.1368, 0.5282], ["O", "8d", 0.1554, 0.3524, 0.0358], ["O", "8d", 0.1446, 0.3641, 0.4626], ["O", "8d", 0.1808, 0.0316, 0.2489]], "relaxed_in": "r²SCAN+U (U = 1 eV on V)", "starting_structure": "a measured one from the Crystallography Open Database"}, "ground_state": {"method": "r²SCAN+U", "program": "our DFT code", "energy_above_hull_meV_per_atom": 7, "magnetic_order": "antiferromagnetic"}, "run_times": {"this_property": ["Our DFT code, r²SCAN+U single point with Bader charges (52 atoms, 72 k-points, spin-polarised): 2.8 min on 16 vCPUs (AMD EPYC)."]}}